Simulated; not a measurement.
{"formula": "CsYZnSe3", "space_group": "Cmcm", "property": "an insulator's optical gap, which is its quasiparticle gap less the exciton's binding", "method": {"name": "G₀W₀ with the Bethe–Salpeter equation, starting from the crystal as relaxed in r²SCAN+rVV10", "program": "dft", "as_run": ["Optical gap by G₀W₀ and the Bethe–Salpeter equation, in the DFT code, from r²SCAN's states on its structure from r²SCAN+rVV10. Spin–orbit coupling, phonons and the ions' screening are left out."], "by_quantity": ["optical gap: G₀W₀ and the Bethe–Salpeter equation, for the lowest exciton, which may be dark or indirect"], "in_general": "The lowest singlet exciton's binding energy is taken off G₀W₀'s gap from r²SCAN, which copper can make 1 eV too low. Spin–orbit coupling, phonons and the ions' screening are left out. The result missed 45 measured optical gaps above 3 eV by 0.4 eV on average, against HSE06's 0.8. It was 0.3 eV too high in d⁰ and f⁰ oxides under 5 eV, probably partly because our basis is incomplete, and averaged 0.3 too low above 5 eV. The DFT code calculates the quasiparticle levels and solves the equation. Our own scripts extrapolate both in k-points and basis, subtract the binding from the gap, and use the Wannier–Mott formula for an exciton that is too wide.", "caveats": ["No parameter was fitted to measurement, but r²SCAN is G₀W₀'s usual start here because it came nearest to measured gaps in tests, which may have included this crystal."]}, "notes": ["Optical gap by G₀W₀ and the Bethe–Salpeter equation, in the DFT code, from r²SCAN's states on its structure from r²SCAN+rVV10. Spin–orbit coupling, phonons and the ions' screening are left out."], "values": {"optical_gap_by_G₀W₀_and_the_Bethe–Salpeter_equation_in_eV": 3.44, "energy_of_the_lowest_direct_exciton_by_G₀W₀_and_the_Bethe–Salpeter_equation_in_eV": 3.45, "excess_of_the_least_direct_gap_over_the_band_gap_by_G₀W₀_before_the_exciton_in_eV": 0.02, "binding_energy_of_the_exciton_that_the_optical_gap_counts_in_eV": 0.37, "band_gap_by_G₀W₀_before_the_exciton_in_eV": 3.81, "is_found_to_have_a_dark_or_weak_lowest_exciton_with_no_bright_line_within_0.4_eV_(counted_as_no_if_its_brightness_isn't_calculated)": false}, "structure": {"cell": {"a": 4.129, "b": 15.784, "c": 10.908}, "sites": [["Cs", "4c", 0, 0.2589, 0.25], ["Y", "4a", 0, 0, 0], ["Zn", "4c", 0, 0.5409, 0.25], ["Se", "4c", 0, 0.946, 0.25], ["Se", "8f", 0, 0.3807, 0.5587]], "relaxed_in": "r²SCAN+rVV10", "starting_structure": "a measured one from the Crystallography Open Database"}, "notes_on_the_results": {"notes": ["Band gap by G₀W₀: 3.81 eV, indirect, from Γ to the zone-boundary point k = (0, 1, 0). The least direct gap is 3.82 eV, at Γ. Other k-points, in another valley or along a flat band, lie so near an edge in energy that whether the gap is direct is too close to tell. Taken at face value, the conduction band is 0.02 eV higher at Γ than at the zone-boundary point k = (0, 1, 0). Here k is in the reciprocal axes of the conventional cell.", "On r²SCAN's bands, all moved by one shift, the equation binds the lowest singlet exciton by 0.39 eV below the least direct gap, with an electronic permittivity of 4.52 in the random-phase approximation, after numerical corrections to the 0.39 and 0.38 eV that meshes of 144 and 400 k-points give. On G₀W₀'s own levels, by a run on a coarse mesh, that becomes 0.37 eV.", "The lowest singlet is bright.", "Optical gap: 3.44 eV, with a numerical error of about 0.06 eV. The binding energy is taken off the band gap, which lies a little under the least direct one."], "on_the_method": {"uncertainty_of_the_calculation": {"optical gap": "0.06 eV"}}}, "run_times": {"this_calculation": ["G₀W₀@r²SCAN quasiparticle energies with their ground state, 3 runs (12 atoms): from 17 s (4 k-points, 887 bands, 100 eV screening cutoff) to 77 s (4 k-points, 956 bands, 105 eV screening cutoff) on 4 vCPUs, summing to 2.3 min.", "G₀W₀@r²SCAN quasiparticle energies with their ground state, 2 runs (12 atoms): 32 s (24 k-points, 887 bands, 100 eV screening cutoff) and 40 s (4 k-points, 1,799 bands, 165 eV screening cutoff) on 16 vCPUs (AMD EPYC).", "G₀W₀@r²SCAN quasiparticle energies with their ground state (12 atoms, 4 k-points, 3,471 bands, 260 eV screening cutoff): 4.1 min on 60 vCPUs (AMD EPYC).", "r²SCAN+rVV10 single point with band energies (12 atoms, 48 k-points, bands at 10 k-points): 10 s on 4 vCPUs (Intel Xeon).", "r²SCAN single point, 2 runs (12 atoms): 7 s (48 k-points) and 11 s (120 k-points) on 4 vCPUs (AMD EPYC).", "r²SCAN single point with band energies, 2 runs (12 atoms): 7 s (48 k-points, bands at 49 k-points) and 11 s (120 k-points, bands at 53 k-points) on 16 vCPUs.", "r²SCAN single point with band energies, 2 runs (12 atoms): 14 s (48 k-points, bands at 8 k-points) and 15 s (120 k-points, bands at 15 k-points) on 4 vCPUs (Intel Xeon).", "r²SCAN DFPT permittivity and Born charges with their ground state (12 atoms, 81 k-points, 768-point k-mesh for the field's response in a reduced basis): 8.5 min on 16 vCPUs (Intel Xeon).", "BSE@r²SCAN singlet and triplet excitons with their ground state and RPA screening, 5 runs (12 atoms, 10 valence and 7 conduction bands, 285 empty bands in the screening, 50 eV screening cutoff): from 50 s (20 k-points) to 19 min (144 k-points) on 16 vCPUs, summing to 35 min.", "BSE@r²SCAN singlet and triplet excitons with their ground state and RPA screening (12 atoms, 400 k-points, 10 valence and 7 conduction bands, 285 empty bands in the screening, 50 eV screening cutoff): 84 min on 60 vCPUs (AMD EPYC).", "BSE@r²SCAN singlet and triplet excitons with their ground state and RPA screening (12 atoms, 20 k-points, 34 valence and 46 conduction bands, 931 empty bands in the screening, 110 eV screening cutoff): 4.9 min on 32 vCPUs (Intel Xeon).", "BSE@G₀W₀@r²SCAN singlet exciton with its quasiparticle energies and ground state (12 atoms, 20 k-points, 10 valence and 7 conduction bands, 807 empty bands in the screening, 100 eV screening cutoff): 9.2 min on 16 vCPUs (Intel Xeon).", "Together these used 106 vCPU-hours."]}}